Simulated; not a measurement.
{"material": "NbPd₃ on SiGe(110)", "family": "metallic compounds on silicon and germanium", "design": {"semiconductor": "SiGe", "face": "(110)", "contact": "NbPd3"}, "name": "NbPd₃ on SiGe(110)", "semiconductor": "SiGe", "semiconductor_face": "(110)", "contact": "NbPd3", "contact_structure": "relaxed from COD 1538101", "contact_space_group": "I4/mmm", "spin": "none, so any magnetic order is left out", "terminating_element": null, "segregated_element": null, "method": "Periodic cells of alternating semiconductor and contact, each with two interfaces and its own orientation of the contact, which takes the strain. The learned potential PET-MAD chose each cell's endings and arrangement. Our DFT code then relaxed all but the semiconductor's middle in r²SCAN (PAW, 480 eV). A barrier joins r²SCAN's Fermi level to the bulk's HSE06 band edges through the electrostatic potential in that middle, with spin–orbit coupling in the valence edge. It and the interface energy are means of the cell's two interfaces. The interface energy is against the bulk semiconductor and the strained contact, whose strain energy is the learned potential's, at the chemical potentials given, which are in the middle of any range that is left free, and against the pure element for any added atoms. That with no reservoir has each cell at the potentials that favour it least, of those that the two crystals allow. A relaxation has settled once its forces are under 0.12 eV/Å and the next step promises under 0.03 eV, or once they are under 0.35 eV/Å and two steps have gained under 0.03 eV.", "check_against_measurements": {"summary": "This method failed its comparison with measurements on such contacts. Against published barriers of 12 compound contacts on Si and Ge, half of them sputtered nitrides and most with one reading, it was 0.30 eV off (root mean square). The difference between two contacts was 0.36 eV off, which is worse than the 0.26 eV of predicting none, and had the right sign in only 7 of 18 pairs that differ by 0.2 eV or more. Three of the nitrides, including the worst miss, had an amorphous layer at the interface, which the calculation lacks, but it fails without them too. SiGe and interface energies are unchecked. So these values are this method's, and aren't known to be a real contact's.", "properties": {}}, "notes": ["every interface is clean and at 0 K; the search lets the outer 3 to 4 Å of each crystal mix, which for a reactive metal can take up most or all of the contact, as that may be only 11 Å thick", "the search is short and can miss the lowest arrangement, and the barriers have no image lowering or band bending", "the k-mesh is shifted to leave out the zone's centre, so states at a band's very edge aren't sampled; a negative barrier means that the Fermi level lies in the band, and its size is rough", "VASP supplied the band edges' small steps from the k-mesh to the true extrema, and the spin–orbit shift", "SiGe is an ordered crystal, which stands for the alloy with equal parts"], "caution": "Some of these results are doubtful; see the notes after them.", "electron_barrier_eV": 0.68, "hole_barrier_eV": 0.36, "hse06_band_gap_eV": 1.03, "interface_energy_J_per_m2": 0.11, "interface_energy_with_no_reservoir_J_per_m2": 0.57, "values_are": "means over the cells", "cells_without_a_result": 0, "barrier_standard_error_eV": 0.08, "barrier_standard_error_is": "from the 0.14 eV by which such a contact's cells usually scatter", "chemical_potentials_against_the_elements_eV": {"Si": 0.01, "Ge": 0.01, "Nb": -0.91, "Pd": -0.29}, "cells": [{"contact_face": "(110)", "contact_strains_percent": [0.5, -2.3], "area_angstrom2": 43.5, "formula": "Ge25Nb8Pd33Si24", "electron_barrier_eV": 0.6, "hole_barrier_eV": 0.43, "interface_energy_J_per_m2": 0.18, "rough_electron_barriers_at_the_semiconductors_upper_and_lower_faces_from_the_field_in_its_middle_eV": [0.53, 0.67], "k_mesh": [6, 4, 1], "largest_force_eV_per_angstrom": 0.095, "relaxation_settled": true, "thickest_mixed_layer_angstrom": 1.7, "contact_atoms": 41, "contact_atoms_over_3.6_angstrom_from_the_semiconductors": 20, "structure_from_the_learned_potential": {"lattice_angstrom": [[0.0, 5.545, 0.0], [-7.841, 0.0, 0.0], [3.726, -2.27, 37.441]], "species": ["Pd", "Pd", "Pd", "Pd", "Nb", "Pd", "Nb", "Pd", "Pd", "Pd", "Pd", "Pd", "Si", "Ge", "Pd", "Ge", "Si", "Si", "Ge", "Si", "Ge", "Ge", "Si", "Si", "Ge", "Ge", "Si", "Si", "Ge", "Ge", "Si", "Si", "Ge", "Ge", "Si", "Si", "Ge", "Ge", "Si", "Si", "Ge", "Ge", "Si", "Si", "Ge", "Ge", "Si", "Si", "Ge", "Ge", "Ge", "Ge", "Si", "Si", "Si", "Si", "Ge", "Ge", "Ge", "Ge", "Pd", "Pd", "Pd", "Pd", "Si", "Si", "Pd", "Pd", "Pd", "Pd", "Pd", "Pd", "Nb", "Nb", "Pd", "Pd", "Pd", "Pd", "Nb", "Nb", "Pd", "Pd", "Pd", "Pd", "Pd", "Pd", "Nb", "Nb", "Pd", "Pd"], "cartesian_positions_angstrom": [[-7.659, 4.345, -14.6], [-3.726, 1.56, -14.587], [-3.718, 4.346, -14.589], [-7.649, 1.561, -14.582], [-5.68, 2.973, -13.281], [-1.776, 2.956, -13.264], [-1.772, 5.711, -13.232], [-5.678, 5.706, -13.174], [-7.645, 4.296, -11.767], [0.225, 1.576, -11.744], [-3.758, 1.592, -11.735], [-3.716, 4.323, -11.69], [-1.731, 2.826, -10.894], [-5.713, 2.82, -10.49], [-1.735, 5.793, -10.326], [-6.863, 5.68, -9.849], [-4.289, 5.795, -9.79], [-1.868, 3.951, -8.793], [-2.606, 1.677, -8.39], [-5.827, 2.773, -8.014], [-7.598, 4.359, -7.816], [-4.044, 4.333, -7.813], [-3.918, 0.028, -5.801], [0.032, 0.063, -5.836], [-5.857, 1.436, -5.922], [-1.96, 1.371, -5.919], [-1.96, 2.772, -3.921], [-5.881, 2.772, -3.921], [-3.921, 4.158, -3.921], [0.0, 4.158, -3.921], [0.0, 0.0, -1.96], [-3.921, 0.0, -1.96], [-1.96, 1.386, -1.96], [-5.881, 1.386, -1.96], [-5.881, 2.772, 0.0], [-1.96, 2.772, 0.0], [0.0, 4.158, 0.0], [-3.921, 4.158, 0.0], [-3.921, 0.0, 1.96], [0.0, 0.0, 1.96], [-5.881, 1.386, 1.96], [-1.96, 1.386, 1.96], [-1.96, 2.772, 3.921], [-5.881, 2.772, 3.921], [-3.921, 4.158, 3.921], [0.0, 4.158, 3.921], [-0.002, 0.007, 5.873], [-3.927, 0.007, 5.873], [-1.963, 1.384, 5.895], [-5.883, 1.404, 5.908], [-3.898, 4.14, 7.804], [-0.03, 4.142, 7.806], [-5.886, 2.801, 7.889], [-1.965, 2.736, 7.894], [-3.89, 5.541, 9.749], [-0.045, 5.539, 9.754], [-5.888, 1.321, 9.759], [-1.965, 1.471, 9.966], [-7.767, 4.041, 11.62], [-4.004, 4.044, 11.616], [-7.387, 1.371, 11.86], [-4.382, 1.37, 11.856], [-1.967, 2.848, 12.128], [-5.883, 3.473, 13.006], [-5.881, 0.319, 13.459], [-1.96, 0.982, 13.497], [-0.378, 4.816, 13.99], [-3.542, 4.815, 13.985], [-0.006, 2.052, 14.503], [-3.919, 2.05, 14.5], [-5.882, 3.576, 15.793], [-1.964, 0.608, 15.895], [-1.963, 3.404, 15.917], [-5.881, 0.673, 15.983], [-3.908, 4.836, 17.248], [0.0, 2.074, 17.253], [-3.926, 2.075, 17.253], [-0.019, 4.832, 17.246], [-5.883, 3.462, 18.607], [-1.961, 0.696, 18.652], [-1.963, 3.456, 18.649], [-5.885, 0.68, 18.692], [-3.916, 2.075, 20.047], [-0.015, 4.837, 20.053], [-3.911, 4.837, 20.055], [-0.01, 2.075, 20.052], [-5.882, 0.678, 21.409], [-1.962, 3.453, 21.518], [-1.962, 0.683, 21.446], [-5.883, 3.46, 21.438]]}, "structure_relaxed_in_r2scan": {"lattice_angstrom": [[0.0, 5.545, 0.0], [-7.841, 0.0, 0.0], [3.73, -2.295, 37.413]], "species": ["Pd", "Pd", "Pd", "Pd", "Nb", "Pd", "Nb", "Pd", "Pd", "Pd", "Pd", "Pd", "Si", "Ge", "Pd", "Ge", "Si", "Si", "Ge", "Si", "Ge", "Ge", "Si", "Si", "Ge", "Ge", "Si", "Si", "Ge", "Ge", "Si", "Si", "Ge", "Ge", "Si", "Si", "Ge", "Ge", "Si", "Si", "Ge", "Ge", "Si", "Si", "Ge", "Ge", "Si", "Si", "Ge", "Ge", "Ge", "Ge", "Si", "Si", "Si", "Si", "Ge", "Ge", "Ge", "Ge", "Pd", "Pd", "Pd", "Pd", "Si", "Si", "Pd", "Pd", "Pd", "Pd", "Pd", "Pd", "Nb", "Nb", "Pd", "Pd", "Pd", "Pd", "Nb", "Nb", "Pd", "Pd", "Pd", "Pd", "Pd", "Pd", "Nb", "Nb", "Pd", "Pd"], "cartesian_positions_angstrom": [[-7.652, 4.371, -14.597], [-3.733, 1.582, -14.588], [-3.733, 4.375, -14.598], [-7.65, 1.583, -14.584], [-5.68, 2.979, -13.288], [-1.787, 2.996, -13.288], [-1.773, 5.752, -13.222], [-5.687, 5.74, -13.165], [-7.642, 4.307, -11.758], [0.183, 1.586, -11.751], [-3.739, 1.616, -11.729], [-3.736, 4.342, -11.697], [-1.74, 2.851, -10.942], [-5.732, 2.824, -10.501], [-1.751, 5.784, -10.354], [-6.83, 5.694, -9.854], [-4.336, 5.787, -9.834], [-1.879, 3.926, -8.814], [-2.585, 1.606, -8.379], [-5.828, 2.75, -8.016], [-7.587, 4.37, -7.84], [-4.026, 4.336, -7.83], [-3.899, 0.027, -5.795], [0.027, 0.045, -5.834], [-5.853, 1.418, -5.928], [-1.951, 1.39, -5.908], [-1.96, 2.772, -3.921], [-5.881, 2.772, -3.921], [-3.921, 4.158, -3.921], [0.0, 4.158, -3.921], [0.0, 0.0, -1.96], [-3.921, 0.0, -1.96], [-1.96, 1.386, -1.96], [-5.881, 1.386, -1.96], [-5.881, 2.772, 0.0], [-1.96, 2.772, 0.0], [0.0, 4.158, 0.0], [-3.921, 4.158, 0.0], [-3.921, 0.0, 1.96], [0.0, 0.0, 1.96], [-5.881, 1.386, 1.96], [-1.96, 1.386, 1.96], [-1.96, 2.772, 3.921], [-5.881, 2.772, 3.921], [-3.921, 4.158, 3.921], [0.0, 4.158, 3.921], [-0.0, 0.005, 5.868], [-3.922, 0.004, 5.868], [-1.961, 1.377, 5.896], [-5.882, 1.393, 5.91], [-3.894, 4.146, 7.802], [-0.029, 4.146, 7.802], [-5.883, 2.801, 7.885], [-1.962, 2.734, 7.892], [-3.879, 5.549, 9.744], [-0.045, 5.548, 9.744], [-5.883, 1.323, 9.774], [-1.962, 1.481, 9.982], [-7.773, 4.041, 11.59], [-3.994, 4.041, 11.59], [-7.381, 1.422, 11.866], [-4.387, 1.421, 11.865], [-1.963, 2.863, 12.204], [-5.883, 3.507, 12.983], [-5.884, 0.347, 13.468], [-1.962, 0.958, 13.521], [-0.372, 4.812, 13.978], [-3.554, 4.812, 13.977], [-0.024, 2.041, 14.498], [-3.9, 2.042, 14.496], [-5.884, 3.543, 15.758], [-1.964, 0.608, 15.913], [-1.963, 3.406, 15.874], [-5.883, 0.677, 15.983], [-3.911, 4.825, 17.225], [-0.001, 2.074, 17.248], [-3.925, 2.074, 17.248], [-0.015, 4.824, 17.223], [-5.883, 3.463, 18.593], [-1.961, 0.685, 18.651], [-1.963, 3.449, 18.644], [-5.885, 0.685, 18.684], [-3.915, 2.08, 20.037], [-0.012, 4.842, 20.031], [-3.915, 4.844, 20.03], [-0.009, 2.079, 20.04], [-5.883, 0.689, 21.385], [-1.968, 3.461, 21.493], [-1.963, 0.684, 21.424], [-5.879, 3.459, 21.418]]}}, {"contact_face": "(001)", "contact_strains_percent": [6.6, 0.5], "area_angstrom2": 65.2, "formula": "Ge39Nb12Pd48Si39", "electron_barrier_eV": 0.72, "hole_barrier_eV": 0.31, "interface_energy_J_per_m2": -0.13, "rough_electron_barriers_at_the_semiconductors_upper_and_lower_faces_from_the_field_in_its_middle_eV": [0.78, 0.67], "k_mesh": [6, 2, 1], "largest_force_eV_per_angstrom": 0.066, "relaxation_settled": true, "thickest_mixed_layer_angstrom": 2.7, "contact_atoms": 60, "contact_atoms_over_3.6_angstrom_from_the_semiconductors": 23, "structure_from_the_learned_potential": {"lattice_angstrom": [[0.0, 5.545, 0.0], [-11.762, 0.0, 0.0], [-2.901, 1.237, 38.854]], "species": ["Nb", "Pd", "Nb", "Pd", "Nb", "Nb", "Pd", "Pd", "Si", "Pd", "Pd", "Pd", "Pd", "Pd", "Pd", "Pd", "Si", "Ge", "Pd", "Si", "Ge", "Ge", "Pd", "Pd", "Ge", "Si", "Ge", "Ge", "Si", "Si", "Si", "Ge", "Si", "Si", "Ge", "Ge", "Si", "Si", "Si", "Ge", "Ge", "Ge", "Si", "Si", "Si", "Ge", "Ge", "Ge", "Si", "Si", "Si", "Ge", "Ge", "Ge", "Si", "Si", "Si", "Ge", "Ge", "Ge", "Si", "Si", "Si", "Ge", "Ge", "Ge", "Si", "Si", "Si", "Ge", "Ge", "Ge", "Si", "Si", "Si", "Ge", "Ge", "Ge", "Ge", "Si", "Ge", "Si", "Si", "Ge", "Si", "Ge", "Ge", "Si", "Ge", "Si", "Ge", "Pd", "Pd", "Pd", "Pd", "Pd", "Pd", "Pd", "Pd", "Pd", "Pd", "Ge", "Si", "Ge", "Si", "Si", "Pd", "Pd", "Pd", "Pd", "Nb", "Nb", "Nb", "Nb", "Pd", "Pd", "Pd", "Pd", "Pd", "Pd", "Pd", "Pd", "Pd", "Pd", "Pd", "Pd", "Nb", "Nb", "Nb", "Nb", "Pd", "Pd", "Pd", "Pd", "Pd", "Pd", "Pd", "Pd"], "cartesian_positions_angstrom": [[-3.262, 4.851, -15.646], [-9.291, 1.972, -15.679], [-9.225, 4.802, -15.7], [-0.517, 4.788, -15.618], [-0.573, 1.963, -15.641], [-6.522, 1.882, -15.677], [-6.447, 4.802, -15.612], [-3.442, 2.013, -15.451], [-5.006, 3.44, -14.226], [-10.729, 3.384, -13.833], [-10.733, 0.601, -13.74], [-7.865, 3.358, -13.714], [-1.918, 0.569, -13.55], [-1.846, 3.362, -13.598], [-7.865, 0.64, -13.618], [-4.835, 0.331, -13.54], [-9.423, 2.119, -12.275], [-0.264, 4.633, -12.099], [-5.512, 2.574, -12.063], [-3.11, 1.997, -12.033], [-6.758, 4.724, -11.921], [-3.672, 4.452, -11.848], [-0.226, 2.029, -11.582], [-9.368, 4.623, -11.533], [-9.753, 1.429, -9.932], [-0.022, 5.604, -9.905], [-5.852, 1.458, -9.847], [-2.056, 1.44, -9.797], [-7.781, 5.521, -9.792], [-3.944, 5.52, -9.68], [-9.789, 2.793, -7.921], [-11.754, 4.185, -7.912], [-1.956, 2.803, -7.848], [-5.88, 2.733, -7.822], [-7.811, 4.139, -7.835], [-3.932, 4.118, -7.769], [0.012, -0.008, -5.91], [-7.853, -0.004, -5.885], [-3.915, 0.013, -5.862], [-1.941, 1.391, -5.892], [-9.804, 1.408, -5.921], [-5.887, 1.371, -5.861], [-9.802, 2.772, -3.921], [-5.881, 2.772, -3.921], [-1.96, 2.772, -3.921], [0.0, 4.158, -3.921], [-7.841, 4.158, -3.921], [-3.921, 4.158, -3.921], [-7.841, 0.0, -1.96], [-3.921, 0.0, -1.96], [0.0, 0.0, -1.96], [-9.802, 1.386, -1.96], [-5.881, 1.386, -1.96], [-1.96, 1.386, -1.96], [-5.881, 2.772, 0.0], [-1.96, 2.772, 0.0], [-9.802, 2.772, 0.0], [-7.841, 4.158, 0.0], [-3.921, 4.158, 0.0], [0.0, 4.158, 0.0], [-3.921, 0.0, 1.96], [0.0, 0.0, 1.96], [-7.841, 0.0, 1.96], [-5.881, 1.386, 1.96], [-1.96, 1.386, 1.96], [-9.802, 1.386, 1.96], [-1.96, 2.772, 3.921], [-9.802, 2.772, 3.921], [-5.881, 2.772, 3.921], [-3.921, 4.158, 3.921], [0.0, 4.158, 3.921], [-7.841, 4.158, 3.921], [-0.016, 0.05, 5.83], [-7.84, 0.002, 5.885], [-3.918, -0.051, 5.966], [-1.997, 1.402, 5.9], [-9.791, 1.402, 5.897], [-5.86, 1.336, 5.838], [-0.031, 4.169, 7.721], [-5.855, 2.716, 7.762], [-7.773, 4.155, 7.831], [-9.78, 2.852, 7.83], [-1.999, 2.794, 7.871], [-3.97, 4.154, 8.02], [-0.03, 5.622, 9.599], [-9.865, 1.609, 9.855], [-5.92, 1.549, 9.852], [-7.35, 5.146, 9.991], [-1.971, 1.506, 9.908], [-4.289, 4.553, 10.545], [-11.49, 4.033, 11.327], [-2.27, 3.549, 11.443], [-6.322, 3.518, 11.352], [-3.939, 1.21, 11.304], [-9.072, 5.562, 11.488], [-11.732, 1.614, 11.654], [-9.239, 2.859, 12.196], [-6.443, 0.745, 12.399], [-4.377, 4.339, 13.267], [-2.074, 1.741, 13.505], [-10.927, 4.92, 13.54], [-7.914, 4.604, 13.603], [-4.644, 1.813, 13.647], [-1.844, 4.68, 13.658], [-10.775, 1.86, 13.857], [-7.866, 1.879, 13.906], [-6.226, 3.235, 15.131], [-0.489, 3.205, 15.318], [-3.46, 0.419, 15.403], [-9.256, 0.507, 15.395], [-6.242, 0.386, 15.406], [-9.343, 3.335, 15.529], [-0.498, 0.488, 15.645], [-3.381, 3.192, 15.6], [-10.741, 1.877, 17.454], [-7.732, 4.627, 17.349], [-4.898, 1.835, 17.408], [-1.944, 4.611, 17.43], [-10.764, 4.645, 17.444], [-7.736, 1.866, 17.324], [-4.89, 4.595, 17.399], [-1.95, 1.849, 17.45], [-0.485, 0.457, 19.36], [-9.192, 3.248, 19.319], [-6.356, 0.458, 19.353], [-3.421, 3.242, 19.352], [-3.404, 0.446, 19.354], [-0.501, 3.249, 19.368], [-9.16, 0.461, 19.305], [-6.391, 3.241, 19.347], [-1.952, 1.846, 21.291], [-10.713, 4.618, 21.236], [-7.77, 1.855, 21.336], [-4.882, 4.614, 21.295], [-1.95, 4.621, 21.314], [-10.725, 1.841, 21.189], [-7.788, 4.622, 21.354], [-4.875, 1.868, 21.263]]}, "structure_relaxed_in_r2scan": {"lattice_angstrom": [[0.0, 5.545, 0.0], [-11.762, 0.0, 0.0], [-2.925, 1.216, 38.764]], "species": ["Nb", "Pd", "Nb", "Pd", "Nb", "Nb", "Pd", "Pd", "Si", "Pd", "Pd", "Pd", "Pd", "Pd", "Pd", "Pd", "Si", "Ge", "Pd", "Si", "Ge", "Ge", "Pd", "Pd", "Ge", "Si", "Ge", "Ge", "Si", "Si", "Si", "Ge", "Si", "Si", "Ge", "Ge", "Si", "Si", "Si", "Ge", "Ge", "Ge", "Si", "Si", "Si", "Ge", "Ge", "Ge", "Si", "Si", "Si", "Ge", "Ge", "Ge", "Si", "Si", "Si", "Ge", "Ge", "Ge", "Si", "Si", "Si", "Ge", "Ge", "Ge", "Si", "Si", "Si", "Ge", "Ge", "Ge", "Si", "Si", "Si", "Ge", "Ge", "Ge", "Ge", "Si", "Ge", "Si", "Si", "Ge", "Si", "Ge", "Ge", "Si", "Ge", "Si", "Ge", "Pd", "Pd", "Pd", "Pd", "Pd", "Pd", "Pd", "Pd", "Pd", "Pd", "Ge", "Si", "Ge", "Si", "Si", "Pd", "Pd", "Pd", "Pd", "Nb", "Nb", "Nb", "Nb", "Pd", "Pd", "Pd", "Pd", "Pd", "Pd", "Pd", "Pd", "Pd", "Pd", "Pd", "Pd", "Nb", "Nb", "Nb", "Nb", "Pd", "Pd", "Pd", "Pd", "Pd", "Pd", "Pd", "Pd"], "cartesian_positions_angstrom": [[-3.204, 4.847, -15.585], [-9.313, 1.993, -15.655], [-9.254, 4.807, -15.693], [-0.451, 4.806, -15.584], [-0.519, 1.999, -15.594], [-6.539, 1.966, -15.614], [-6.422, 4.866, -15.548], [-3.45, 2.059, -15.364], [-5.008, 3.51, -14.176], [-10.713, 3.397, -13.772], [-10.707, 0.625, -13.69], [-7.906, 3.405, -13.71], [-1.83, 0.599, -13.545], [-1.783, 3.378, -13.531], [-7.892, 0.668, -13.589], [-4.73, 0.326, -13.448], [-9.373, 2.131, -12.254], [-0.235, 4.686, -12.096], [-5.56, 2.572, -12.05], [-3.174, 1.962, -12.067], [-6.792, 4.728, -11.912], [-3.651, 4.36, -11.822], [-0.134, 2.013, -11.493], [-9.383, 4.594, -11.472], [-9.715, 1.437, -9.885], [-0.032, 5.624, -9.865], [-5.871, 1.444, -9.858], [-2.108, 1.452, -9.834], [-7.778, 5.495, -9.753], [-3.954, 5.498, -9.697], [-9.801, 2.805, -7.884], [-11.777, 4.182, -7.901], [-1.983, 2.796, -7.857], [-5.882, 2.706, -7.821], [-7.814, 4.123, -7.81], [-3.953, 4.118, -7.778], [-0.001, -0.003, -5.902], [-7.851, -0.005, -5.876], [-3.92, 0.009, -5.864], [-1.95, 1.393, -5.896], [-9.812, 1.394, -5.914], [-5.889, 1.368, -5.855], [-9.802, 2.772, -3.921], [-5.881, 2.772, -3.921], [-1.96, 2.772, -3.921], [0.0, 4.158, -3.921], [-7.841, 4.158, -3.921], [-3.921, 4.158, -3.921], [-7.841, 0.0, -1.96], [-3.921, 0.0, -1.96], [0.0, 0.0, -1.96], [-9.802, 1.386, -1.96], [-5.881, 1.386, -1.96], [-1.96, 1.386, -1.96], [-5.881, 2.772, 0.0], [-1.96, 2.772, 0.0], [-9.802, 2.772, 0.0], [-7.841, 4.158, 0.0], [-3.921, 4.158, 0.0], [0.0, 4.158, 0.0], [-3.921, 0.0, 1.96], [0.0, 0.0, 1.96], [-7.841, 0.0, 1.96], [-5.881, 1.386, 1.96], [-1.96, 1.386, 1.96], [-9.802, 1.386, 1.96], [-1.96, 2.772, 3.921], [-9.802, 2.772, 3.921], [-5.881, 2.772, 3.921], [-3.921, 4.158, 3.921], [0.0, 4.158, 3.921], [-7.841, 4.158, 3.921], [-0.003, 0.055, 5.829], [-7.835, 0.0, 5.872], [-3.92, -0.045, 5.964], [-1.992, 1.4, 5.892], [-9.781, 1.404, 5.9], [-5.859, 1.34, 5.836], [-0.01, 4.151, 7.708], [-5.849, 2.722, 7.75], [-7.766, 4.155, 7.815], [-9.766, 2.828, 7.852], [-1.987, 2.806, 7.843], [-3.965, 4.165, 8.033], [-0.043, 5.625, 9.577], [-9.877, 1.567, 9.879], [-5.909, 1.62, 9.88], [-7.327, 5.195, 9.937], [-1.978, 1.508, 9.853], [-4.344, 4.519, 10.567], [-11.52, 4.025, 11.308], [-2.264, 3.521, 11.421], [-6.424, 3.56, 11.387], [-3.901, 1.191, 11.301], [-8.943, 5.626, 11.536], [-11.792, 1.587, 11.643], [-9.365, 2.925, 12.217], [-6.327, 0.74, 12.445], [-4.308, 4.279, 13.192], [-2.028, 1.732, 13.544], [-10.949, 4.998, 13.512], [-7.911, 4.578, 13.6], [-4.577, 1.838, 13.672], [-1.793, 4.661, 13.648], [-10.836, 1.853, 13.879], [-7.896, 1.868, 13.796], [-6.232, 3.221, 15.084], [-0.459, 3.23, 15.35], [-3.514, 0.403, 15.369], [-9.197, 0.514, 15.374], [-6.299, 0.395, 15.42], [-9.339, 3.301, 15.519], [-0.522, 0.492, 15.702], [-3.352, 3.22, 15.621], [-10.72, 1.869, 17.453], [-7.749, 4.632, 17.385], [-4.927, 1.847, 17.372], [-1.971, 4.62, 17.444], [-10.728, 4.635, 17.432], [-7.748, 1.874, 17.358], [-4.939, 4.605, 17.367], [-1.974, 1.857, 17.449], [-0.488, 0.46, 19.323], [-9.204, 3.252, 19.333], [-6.34, 0.468, 19.357], [-3.462, 3.244, 19.317], [-3.458, 0.456, 19.323], [-0.47, 3.248, 19.32], [-9.162, 0.477, 19.308], [-6.386, 3.24, 19.347], [-1.972, 1.851, 21.223], [-10.728, 4.634, 21.218], [-7.774, 1.874, 21.328], [-4.877, 4.612, 21.287], [-1.964, 4.619, 21.25], [-10.735, 1.849, 21.176], [-7.791, 4.641, 21.339], [-4.882, 1.876, 21.264]]}}, {"contact_face": "(001)", "contact_strains_percent": [0.5, -5.2], "area_angstrom2": 87.0, "formula": "Ge55Nb18Pd69Si55", "electron_barrier_eV": 0.71, "hole_barrier_eV": 0.33, "interface_energy_J_per_m2": 0.26, "depth_of_the_deepest_atom_whose_bonding_differs_from_the_bulks_angstrom": 5.9, "k_mesh": [4, 2, 1], "largest_force_eV_per_angstrom": 0.081, "relaxation_settled": true, "thickest_mixed_layer_angstrom": 4.9, "contact_atoms": 87, "contact_atoms_over_3.6_angstrom_from_the_semiconductors": 41, "structure_from_the_learned_potential": {"lattice_angstrom": [[7.841, 0.0, 0.0], [0.0, 11.089, 0.0], [3.237, -0.602, 41.132]], "species": ["Nb", "Nb", "Nb", "Pd", "Nb", "Nb", "Nb", "Pd", "Pd", "Pd", "Pd", "Pd", "Pd", "Pd", "Pd", "Pd", "Ge", "Pd", "Si", "Si", "Pd", "Pd", "Pd", "Pd", "Pd", "Si", "Ge", "Ge", "Ge", "Si", "Pd", "Pd", "Pd", "Pd", "Ge", "Si", "Si", "Ge", "Ge", "Si", "Si", "Ge", "Ge", "Si", "Ge", "Si", "Ge", "Ge", "Si", "Si", "Si", "Si", "Si", "Si", "Ge", "Ge", "Ge", "Ge", "Si", "Si", "Si", "Si", "Ge", "Ge", "Ge", "Ge", "Si", "Si", "Si", "Si", "Ge", "Ge", "Ge", "Ge", "Si", "Si", "Si", "Si", "Ge", "Ge", "Ge", "Ge", "Si", "Si", "Si", "Si", "Ge", "Ge", "Ge", "Ge", "Si", "Si", "Si", "Si", "Ge", "Ge", "Ge", "Ge", "Si", "Si", "Si", "Si", "Ge", "Ge", "Ge", "Ge", "Si", "Si", "Si", "Si", "Ge", "Ge", "Ge", "Ge", "Si", "Si", "Ge", "Si", "Si", "Ge", "Pd", "Pd", "Ge", "Ge", "Ge", "Ge", "Ge", "Ge", "Ge", "Ge", "Pd", "Pd", "Si", "Pd", "Si", "Si", "Pd", "Pd", "Si", "Ge", "Pd", "Pd", "Pd", "Pd", "Pd", "Pd", "Si", "Si", "Si", "Pd", "Pd", "Pd", "Pd", "Pd", "Pd", "Nb", "Nb", "Nb", "Nb", "Nb", "Nb", "Pd", "Pd", "Pd", "Pd", "Pd", "Pd", "Pd", "Pd", "Pd", "Pd", "Pd", "Pd", "Pd", "Pd", "Pd", "Pd", "Pd", "Pd", "Nb", "Nb", "Nb", "Nb", "Nb", "Nb", "Pd", "Pd", "Pd", "Pd", "Pd", "Pd", "Pd", "Pd", "Pd", "Pd", "Pd", "Pd"], "cartesian_positions_angstrom": [[3.892, 8.19, -17.978], [0.141, 8.216, -17.943], [7.856, 0.75, -17.906], [2.007, 10.056, -18.034], [3.981, 0.78, -17.896], [3.955, 4.434, -17.811], [0.065, 4.448, -17.784], [5.95, 6.242, -17.736], [2.02, 6.271, -17.72], [5.943, 2.64, -17.646], [1.969, 2.617, -17.643], [5.893, 9.864, -17.744], [1.946, 0.482, -15.864], [2.14, 8.522, -15.836], [5.957, 0.571, -15.836], [3.966, 6.472, -15.835], [5.99, 7.986, -15.893], [0.152, 6.44, -15.781], [3.966, 10.125, -15.748], [0.043, 10.016, -15.718], [3.925, 2.505, -15.682], [0.046, 2.605, -15.549], [5.827, 4.422, -15.447], [2.072, 4.464, -15.223], [5.622, 9.528, -14.023], [7.755, 4.79, -14.034], [1.96, 2.112, -13.981], [5.878, 2.102, -13.964], [2.141, 6.805, -13.972], [4.08, 5.103, -13.813], [0.29, 8.458, -13.759], [0.024, 0.325, -13.71], [3.835, 0.456, -13.716], [5.987, 6.604, -13.687], [3.931, 9.74, -11.948], [1.96, 8.357, -11.9], [5.905, 8.234, -11.902], [7.768, 9.822, -11.742], [7.842, 4.164, -11.709], [1.955, 2.78, -11.674], [5.882, 2.795, -11.66], [3.916, 4.147, -11.639], [1.96, 6.989, -9.883], [3.94, 11.004, -9.883], [5.883, 6.968, -9.841], [7.846, 5.604, -9.819], [5.872, 1.33, -9.786], [2.006, 1.329, -9.787], [3.917, 5.609, -9.779], [0.019, 11.101, -9.756], [1.965, 8.316, -7.871], [5.876, 2.777, -7.861], [1.974, 2.769, -7.856], [5.884, 8.318, -7.853], [0.009, 4.164, -7.876], [3.922, 4.18, -7.844], [3.926, 9.698, -7.858], [0.006, 9.692, -7.817], [0.001, 0.008, -5.875], [0.005, 5.536, -5.894], [3.923, -0.0, -5.893], [3.921, 5.548, -5.875], [5.887, 6.929, -5.89], [5.882, 1.395, -5.888], [1.963, 6.933, -5.896], [1.966, 1.391, -5.884], [1.96, 2.772, -3.921], [1.96, 8.317, -3.921], [5.881, 2.772, -3.921], [5.881, 8.317, -3.921], [0.0, 9.703, -3.921], [0.0, 4.158, -3.921], [3.921, 9.703, -3.921], [3.921, 4.158, -3.921], [3.921, 5.545, -1.96], [3.921, 0.0, -1.96], [0.0, 5.545, -1.96], [0.0, 0.0, -1.96], [1.96, 1.386, -1.96], [1.96, 6.931, -1.96], [5.881, 1.386, -1.96], [5.881, 6.931, -1.96], [5.881, 8.317, 0.0], [5.881, 2.772, 0.0], [1.96, 8.317, 0.0], [1.96, 2.772, 0.0], [3.921, 4.158, 0.0], [3.921, 9.703, 0.0], [0.0, 4.158, 0.0], [0.0, 9.703, 0.0], [0.0, 0.0, 1.96], [0.0, 5.545, 1.96], [3.921, 0.0, 1.96], [3.921, 5.545, 1.96], [5.881, 6.931, 1.96], [5.881, 1.386, 1.96], [1.96, 6.931, 1.96], [1.96, 1.386, 1.96], [1.96, 2.772, 3.921], [1.96, 8.317, 3.921], [5.881, 2.772, 3.921], [5.881, 8.317, 3.921], [0.0, 9.703, 3.921], [0.0, 4.158, 3.921], [3.921, 9.703, 3.921], [3.921, 4.158, 3.921], [3.92, 5.582, 5.923], [3.909, -0.039, 5.937], [-0.015, 5.543, 5.865], [-0.014, -0.056, 5.989], [1.956, 1.345, 5.87], [1.928, 6.932, 5.874], [5.874, 1.328, 5.796], [5.886, 6.962, 5.913], [-0.002, 4.065, 7.685], [5.894, 2.77, 7.684], [3.875, 9.509, 7.826], [1.863, 8.262, 7.87], [5.898, 8.281, 7.961], [7.8, 9.764, 8.14], [8.32, 1.234, 8.679], [3.324, 0.79, 8.445], [4.05, 4.369, 8.03], [2.088, 2.916, 7.781], [-0.106, 5.236, 9.737], [1.949, 6.613, 9.627], [5.792, 6.793, 9.876], [5.606, 1.238, 9.531], [3.262, 10.302, 10.361], [5.605, 3.441, 10.646], [7.214, 10.743, 10.57], [3.889, 5.233, 10.423], [0.852, 1.788, 10.942], [3.246, 1.752, 11.031], [5.35, 9.468, 11.418], [1.228, 9.306, 11.407], [0.193, 7.093, 11.52], [-0.048, 3.87, 11.862], [2.532, 3.999, 12.178], [2.718, 6.942, 12.129], [5.203, 7.282, 12.324], [1.316, 0.265, 12.823], [5.288, 0.31, 12.889], [5.082, 4.087, 12.926], [3.289, 9.325, 12.917], [7.208, 9.299, 13.014], [6.84, 5.744, 13.184], [7.262, 1.951, 13.252], [3.303, 1.967, 13.369], [1.421, 5.6, 13.748], [5.214, 9.09, 14.858], [5.252, 2.151, 14.9], [1.337, 9.471, 14.929], [1.321, 1.954, 14.978], [5.122, 5.931, 14.949], [3.11, 4.025, 15.023], [3.001, 7.417, 15.01], [7.288, 3.974, 15.055], [7.433, 7.433, 15.081], [7.091, 0.066, 15.078], [3.409, 0.038, 15.102], [3.298, 2.032, 17.047], [3.294, 9.361, 17.077], [3.253, 5.716, 17.107], [7.19, 2.027, 17.06], [7.202, 9.38, 17.076], [7.235, 5.702, 17.114], [5.24, 3.912, 17.044], [5.246, 0.144, 17.075], [5.258, 7.53, 17.166], [1.323, 3.875, 17.091], [1.327, 0.152, 17.083], [1.329, 7.535, 17.121], [3.283, 3.847, 19.171], [3.285, 0.187, 19.122], [3.283, 7.538, 19.17], [7.205, 3.843, 19.171], [7.205, 0.191, 19.121], [7.215, 7.537, 19.164], [1.328, 5.688, 19.196], [1.328, 2.004, 19.15], [1.324, 9.416, 19.148], [5.243, 5.67, 19.162], [5.24, 2.043, 19.124], [5.247, 9.404, 19.151], [1.328, 3.842, 21.269], [1.323, 0.168, 21.245], [1.329, 7.537, 21.219], [5.245, 3.83, 21.279], [5.244, 0.22, 21.165], [5.249, 7.528, 21.173], [3.297, 5.684, 21.275], [3.272, 2.012, 21.272], [3.268, 9.422, 21.169], [7.2, 5.679, 21.259], [7.218, 2.014, 21.262], [7.22, 9.423, 21.162]]}, "structure_relaxed_in_r2scan": {"lattice_angstrom": [[7.841, 0.0, 0.0], [0.0, 11.089, 0.0], [3.215, -0.621, 41.111]], "species": ["Nb", "Nb", "Nb", "Pd", "Nb", "Nb", "Nb", "Pd", "Pd", "Pd", "Pd", "Pd", "Pd", "Pd", "Pd", "Pd", "Ge", "Pd", "Si", "Si", "Pd", "Pd", "Pd", "Pd", "Pd", "Si", "Ge", "Ge", "Ge", "Si", "Pd", "Pd", "Pd", "Pd", "Ge", "Si", "Si", "Ge", "Ge", "Si", "Si", "Ge", "Ge", "Si", "Ge", "Si", "Ge", "Ge", "Si", "Si", "Si", "Si", "Si", "Si", "Ge", "Ge", "Ge", "Ge", "Si", "Si", "Si", "Si", "Ge", "Ge", "Ge", "Ge", "Si", "Si", "Si", "Si", "Ge", "Ge", "Ge", "Ge", "Si", "Si", "Si", "Si", "Ge", "Ge", "Ge", "Ge", "Si", "Si", "Si", "Si", "Ge", "Ge", "Ge", "Ge", "Si", "Si", "Si", "Si", "Ge", "Ge", "Ge", "Ge", "Si", "Si", "Si", "Si", "Ge", "Ge", "Ge", "Ge", "Si", "Si", "Si", "Si", "Ge", "Ge", "Ge", "Ge", "Si", "Si", "Ge", "Si", "Si", "Ge", "Pd", "Pd", "Ge", "Ge", "Ge", "Ge", "Ge", "Ge", "Ge", "Ge", "Pd", "Pd", "Si", "Pd", "Si", "Si", "Pd", "Pd", "Si", "Ge", "Pd", "Pd", "Pd", "Pd", "Pd", "Pd", "Si", "Si", "Si", "Pd", "Pd", "Pd", "Pd", "Pd", "Pd", "Nb", "Nb", "Nb", "Nb", "Nb", "Nb", "Pd", "Pd", "Pd", "Pd", "Pd", "Pd", "Pd", "Pd", "Pd", "Pd", "Pd", "Pd", "Pd", "Pd", "Pd", "Pd", "Pd", "Pd", "Nb", "Nb", "Nb", "Nb", "Nb", "Nb", "Pd", "Pd", "Pd", "Pd", "Pd", "Pd", "Pd", "Pd", "Pd", "Pd", "Pd", "Pd"], "cartesian_positions_angstrom": [[3.922, 8.221, -17.963], [0.173, 8.242, -17.947], [7.881, 0.77, -17.935], [2.044, 10.105, -18.038], [4.019, 0.796, -17.923], [3.986, 4.433, -17.827], [0.084, 4.438, -17.802], [5.989, 6.251, -17.722], [2.033, 6.259, -17.757], [5.97, 2.684, -17.652], [1.993, 2.655, -17.646], [5.941, 9.862, -17.705], [1.949, 0.462, -15.862], [2.157, 8.536, -15.89], [5.986, 0.583, -15.832], [3.949, 6.467, -15.857], [6.005, 7.946, -15.869], [0.191, 6.452, -15.797], [4.009, 10.147, -15.69], [0.021, 10.034, -15.686], [3.928, 2.484, -15.702], [0.059, 2.616, -15.55], [5.806, 4.425, -15.411], [2.087, 4.468, -15.273], [5.616, 9.485, -13.977], [7.77, 4.799, -14.034], [1.946, 2.026, -13.928], [5.89, 2.138, -13.966], [2.163, 6.791, -13.953], [4.109, 5.174, -13.767], [0.327, 8.468, -13.798], [0.004, 0.321, -13.7], [3.871, 0.459, -13.72], [6.029, 6.625, -13.656], [3.884, 9.757, -11.95], [1.917, 8.375, -11.854], [5.829, 8.231, -11.832], [7.721, 9.797, -11.749], [7.82, 4.186, -11.706], [1.932, 2.811, -11.656], [5.871, 2.791, -11.646], [3.904, 4.155, -11.632], [1.94, 6.978, -9.876], [3.924, 10.996, -9.871], [5.861, 6.96, -9.802], [7.825, 5.601, -9.797], [5.855, 1.32, -9.78], [1.995, 1.331, -9.791], [3.899, 5.6, -9.758], [0.009, 11.1, -9.764], [1.954, 8.316, -7.867], [5.863, 2.774, -7.856], [1.96, 2.761, -7.851], [5.871, 8.326, -7.835], [-0.003, 4.154, -7.87], [3.904, 4.168, -7.833], [3.911, 9.698, -7.85], [-0.003, 9.693, -7.826], [-0.004, 0.006, -5.878], [-0.003, 5.533, -5.892], [3.915, 0.0, -5.888], [3.914, 5.548, -5.874], [5.881, 6.927, -5.882], [5.874, 1.393, -5.887], [1.952, 6.931, -5.895], [1.957, 1.388, -5.881], [1.96, 2.772, -3.921], [1.96, 8.317, -3.921], [5.881, 2.772, -3.921], [5.881, 8.317, -3.921], [0.0, 9.703, -3.921], [0.0, 4.158, -3.921], [3.921, 9.703, -3.921], [3.921, 4.158, -3.921], [3.921, 5.545, -1.96], [3.921, 0.0, -1.96], [0.0, 5.545, -1.96], [0.0, 0.0, -1.96], [1.96, 1.386, -1.96], [1.96, 6.931, -1.96], [5.881, 1.386, -1.96], [5.881, 6.931, -1.96], [5.881, 8.317, 0.0], [5.881, 2.772, 0.0], [1.96, 8.317, 0.0], [1.96, 2.772, 0.0], [3.921, 4.158, 0.0], [3.921, 9.703, 0.0], [0.0, 4.158, 0.0], [0.0, 9.703, 0.0], [0.0, 0.0, 1.96], [0.0, 5.545, 1.96], [3.921, 0.0, 1.96], [3.921, 5.545, 1.96], [5.881, 6.931, 1.96], [5.881, 1.386, 1.96], [1.96, 6.931, 1.96], [1.96, 1.386, 1.96], [1.96, 2.772, 3.921], [1.96, 8.317, 3.921], [5.881, 2.772, 3.921], [5.881, 8.317, 3.921], [0.0, 9.703, 3.921], [0.0, 4.158, 3.921], [3.921, 9.703, 3.921], [3.921, 4.158, 3.921], [3.921, 5.587, 5.907], [3.924, -0.032, 5.908], [-0.023, 5.53, 5.875], [-0.014, -0.068, 5.985], [1.948, 1.343, 5.865], [1.922, 6.922, 5.871], [5.883, 1.346, 5.824], [5.887, 6.967, 5.914], [-0.024, 4.076, 7.73], [5.862, 2.77, 7.735], [3.899, 9.514, 7.788], [1.877, 8.263, 7.861], [5.924, 8.286, 7.963], [7.829, 9.78, 8.157], [8.352, 1.268, 8.742], [3.303, 0.758, 8.466], [4.028, 4.364, 7.988], [2.079, 2.912, 7.792], [-0.101, 5.267, 9.792], [1.959, 6.612, 9.605], [5.769, 6.807, 9.9], [5.574, 1.232, 9.596], [3.273, 10.235, 10.352], [5.557, 3.435, 10.696], [7.221, 10.726, 10.577], [3.874, 5.231, 10.383], [0.837, 1.811, 10.976], [3.232, 1.767, 11.011], [5.339, 9.487, 11.42], [1.254, 9.346, 11.42], [0.231, 7.168, 11.514], [-0.106, 3.844, 11.9], [2.521, 3.966, 12.128], [2.736, 6.941, 12.111], [5.195, 7.333, 12.39], [1.332, 0.267, 12.807], [5.318, 0.288, 12.938], [4.987, 4.283, 12.887], [3.312, 9.35, 12.95], [7.207, 9.335, 13.031], [6.834, 5.791, 13.158], [7.295, 1.918, 13.268], [3.309, 1.976, 13.359], [1.366, 5.571, 13.646], [5.229, 9.119, 14.923], [5.259, 2.253, 14.795], [1.354, 9.46, 14.933], [1.331, 1.931, 14.956], [5.181, 5.926, 14.996], [3.086, 4.1, 15.008], [3.003, 7.366, 14.97], [7.322, 3.982, 15.039], [7.46, 7.44, 15.082], [7.107, 0.049, 15.09], [3.412, 0.05, 15.126], [3.312, 2.04, 17.004], [3.296, 9.35, 17.067], [3.248, 5.716, 17.108], [7.192, 2.022, 17.03], [7.22, 9.38, 17.081], [7.253, 5.701, 17.113], [5.251, 3.906, 17.027], [5.256, 0.144, 17.05], [5.266, 7.534, 17.187], [1.33, 3.866, 17.076], [1.337, 0.148, 17.088], [1.336, 7.53, 17.116], [3.284, 3.84, 19.156], [3.295, 0.198, 19.101], [3.3, 7.526, 19.17], [7.223, 3.834, 19.161], [7.218, 0.201, 19.117], [7.221, 7.531, 19.162], [1.332, 5.694, 19.173], [1.34, 2.006, 19.115], [1.34, 9.41, 19.134], [5.261, 5.659, 19.139], [5.25, 2.049, 19.078], [5.256, 9.413, 19.133], [1.336, 3.853, 21.265], [1.332, 0.162, 21.212], [1.342, 7.541, 21.208], [5.252, 3.819, 21.252], [5.255, 0.24, 21.132], [5.258, 7.526, 21.17], [3.305, 5.682, 21.272], [3.273, 2.014, 21.268], [3.282, 9.427, 21.136], [7.211, 5.68, 21.263], [7.233, 2.016, 21.261], [7.227, 9.428, 21.136]]}}], "notes_on_the_results": {"notes": ["in all of its cells the two crystals have mixed, so the interface isn't abrupt: the barrier there is that of the mixed layer found, and not of the contact's own crystal and face, and the interface energy includes the heat of that reaction, as far as this thin cell and short search let it go", "the search could add or remove atoms at the chemical potentials given, as if from a reservoir, and the interface energy includes what that gained; had the two crystals been their only source, with pure elements left over, the same cells would give 0.57 J/m², or less if those elements reacted in turn"]}, "run_times": ["structure search with the learned potential PET-MAD, 4 runs (90 to 197 atoms): 402 to 957 s each on 16 vCPUs (AMD EPYC).", "r²SCAN relaxation in our DFT code, 3 runs (90 to 197 atoms): 71 to 958 s each on 16 vCPUs (AMD EPYC, Intel Xeon).", "r²SCAN single point in our DFT code (90 atoms): 644 s on 16 vCPUs (Intel Xeon).", "r²SCAN single point in our DFT code (138 atoms): 196 s on 16 vCPUs (Intel Xeon).", "r²SCAN single point in our DFT code (197 atoms): 145 s on 60 vCPUs (AMD EPYC)."]}